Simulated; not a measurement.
{"material": "amorphous SiO₂/largely crystalline HfO₂ with an oxide layer of 50% Ba and 50% Te", "family": "dipole layers between amorphous silica and largely crystalline hafnia", "design": {"dopant": "Te", "codopant": "Ba", "share": 50}, "added_cations_1e14_per_cm2": {"Ba": 3.63, "Te": 3.63}, "method": "Learned potentials made this structure. NEP89 quenched the two films, and PET-MAD relaxed them, and then, with every mass set to 25 u, melted the middle of the stack at 5000 K, held it at 3200 K for 4.5 ps, cooled it to 1400 K in 9 ps and then to 100 K, and relaxed it. r²SCAN at 500 eV (PAW, Γ point, dipole correction) then relaxed it for up to 12 steps, towards 0.12 eV/Å. Atoms tagged 0 stayed where the potentials put them, and those tagged 2 moved as one body. The undoped stacks' and crystalline oxides' values were calculated beforehand in the DFT code, with the same PAW files. A threshold shift is the vacuum step of a blank, which is the same stack with a layer of HfO₂, less this stack's.", "check_against_measurements": "This method missed its check: for six elements, differences between mean shifts were 0.32 V off, where 0.25 was allowed and predicting no change gives 0.44. That supports a large change's direction, and not its size. The other quantities are unchecked. No measured shift was compared for Ba. No measured shift was compared for Te.", "limits": "There is no silicon channel, gate metal or fixed charge, and the layer was put at the interface by hand. The potentials have no explicit long-range electrostatics. PET-MAD's energies favour large dipoles more than r²SCAN's do, so it probably exaggerates differences between layers. The slab's free faces can set its gap. The melt's height is fixed by an assumed volume for each oxide, which the added thickness mostly repeats.", "note": "This is one small glass. Its step scatters from glass to glass by 0.6 to 1.2 V, depending on the layer, so only the mean of many is a prediction. A state's shares are as the DFT code divides it among the atoms, and another division would give other shares.", "zero_of_the_shifts": "The blank only adds HfO₂ to HfO₂, which should shift nothing, yet its vacuum step lies 0.26 ± 0.05 V from that of the stack with no layer, for an unknown cause. So the zero of these shifts is unsure by about that much, and those from the blank were mostly more negative than the measured ones.", "threshold_shift_of_all_cells_V": {"mean": -1.042, "standard_error": 0.08, "cells": 127, "mean_from_the_stack_with_no_layer": -0.766}, "r2SCAN": {"vacuum_step_hafnia_less_silica_eV": -1.298, "slab_gap_eV": 4.074, "highest_filled_state_shares": {"O": 0.77, "Si": 0.03, "Hf": 0.0, "Ba": 0.0, "Te": 0.19}, "lowest_empty_state_shares": {"O": 0.45, "Si": 0.01, "Hf": 0.32, "Ba": 0.04, "Te": 0.19}, "threshold_shift_V": -0.705, "largest_force_left_eV_per_angstrom": 0.095, "dopants": {"Ba": {"effective_coordination_number": 5.97, "oxygen_bond_angstrom": 2.719, "share_of_its_oxygens_on_Si": 0.35, "share_of_its_oxygens_on_Hf": 0.48}, "Te": {"effective_coordination_number": 2.94, "oxygen_bond_angstrom": 1.916, "share_of_its_oxygens_on_Si": 0.25, "share_of_its_oxygens_on_Hf": 0.42}}, "Si_O_Si_bridges": 46, "oxygens_on_one_Si": 5, "O_O_bonds": 0}, "structure_from_the_learned_potentials": {"cell_angstrom": [10.5, 10.5, 31.0], "elements": "O O Si O Si Si Si O O O O Si O O O O O O O Si O Si O Si O Si Si O O Si O Si O O O O O Si O O Si O Si Si O O Si O O O O Si Si O O O Si O Si O O O O O O O O Si O Si Si O Hf O O Hf O Hf O O Hf O Hf O O O O O Hf Hf O O Hf O O O O Hf O O Hf O O O O O O O Hf Hf O O O O Hf O Hf O Hf Hf O O Hf Hf Hf O O Hf O O Hf O Hf O O O O Hf O Hf O O O O O Ba Ba O Te Te Te O O Ba O O O O O O Ba O O Te", "tags": "01110001101101101001010101101101101111000100010111111011000110001001110122111111122221211221121121211211112212212122222112221121222221112211212111111111111111111111", "positions_angstrom": [[1.367, 3.552, 9.466], [0.663, 3.934, 11.933], [6.8, 4.983, 10.026], [4.505, 4.577, 13.127], [2.68, 0.043, 7.67], [1.785, 3.06, 7.969], [7.221, 2.867, 6.354], [4.807, 9.6, 13.262], [8.785, 8.633, 11.082], [1.906, 1.447, 7.902], [7.702, 1.976, 15.969], [3.924, 8.331, 12.725], [5.672, 4.278, 9.057], [1.194, 6.067, 13.786], [4.854, 7.1, 13.137], [3.459, 10.0, 9.016], [4.026, 1.025, 16.962], [0.466, 3.497, 7.044], [2.461, 7.602, 8.996], [3.219, 1.819, 11.99], [6.526, 1.433, 5.953], [1.622, 7.387, 14.633], [8.234, 2.994, 7.706], [8.138, 10.084, 10.795], [9.153, 5.465, 6.976], [5.501, 5.736, 12.599], [6.885, 2.409, 14.656], [6.089, 9.77, 7.187], [6.948, 10.391, 11.828], [5.648, 0.339, 12.613], [8.081, 5.749, 9.295], [10.403, 8.545, 11.161], [3.241, 3.153, 11.102], [5.876, 3.805, 6.567], [1.739, 1.141, 11.802], [0.18, 7.018, 11.469], [5.796, 5.867, 11.0], [1.926, 4.076, 10.878], [10.291, 7.312, 8.29], [7.688, 7.738, 7.765], [4.943, 3.433, 7.878], [9.382, 0.668, 11.141], [8.811, 6.591, 8.097], [9.366, 3.856, 6.824], [3.839, 0.305, 6.523], [3.686, 8.458, 11.159], [5.399, 0.698, 6.919], [2.12, 5.615, 11.3], [9.446, 5.293, 12.861], [6.964, 5.542, 13.281], [0.357, 8.07, 15.364], [0.6, 5.632, 12.269], [8.069, 4.487, 12.646], [5.242, 8.067, 8.977], [7.597, 4.061, 11.139], [8.88, 1.742, 18.602], [3.756, 8.474, 9.548], [8.5, 3.417, 5.435], [6.584, 8.789, 8.354], [4.564, 0.992, 11.598], [2.625, 8.309, 13.699], [1.533, 9.385, 7.374], [3.312, 3.668, 7.667], [7.314, 9.8, 9.403], [7.883, 3.195, 13.628], [0.505, 9.265, 9.767], [5.182, 1.82, 8.11], [0.2, 0.62, 12.218], [10.359, 1.305, 13.642], [4.14, 3.541, 14.337], [1.046, 8.33, 8.553], [0.407, 9.504, 12.375], [8.435, 9.59, 24.031], [4.937, 0.525, 25.558], [8.225, 4.522, 17.863], [1.592, 10.498, 20.141], [4.866, 1.451, 21.628], [1.318, 5.296, 20.146], [8.541, 1.574, 21.4], [2.603, 7.135, 16.008], [10.124, 2.811, 21.512], [10.182, 5.457, 23.749], [1.43, 4.338, 24.035], [3.185, 0.202, 23.746], [3.183, 5.449, 23.74], [1.263, 1.612, 21.271], [10.185, 0.207, 23.738], [2.92, 4.06, 19.831], [10.151, 8.042, 21.42], [6.685, 6.925, 25.131], [1.433, 0.524, 25.559], [6.904, 3.824, 19.859], [4.921, 10.44, 20.106], [1.43, 2.966, 25.509], [3.142, 9.212, 19.973], [0.45, 5.802, 17.35], [4.93, 2.967, 25.513], [8.493, 5.329, 20.124], [3.182, 2.923, 23.553], [4.898, 9.281, 21.901], [6.552, 2.606, 21.454], [8.432, 5.777, 25.565], [4.855, 6.8, 21.136], [1.415, 4.1, 21.919], [1.537, 6.773, 21.512], [10.12, 6.65, 19.85], [10.183, 8.18, 23.552], [6.684, 8.178, 23.548], [8.36, 0.046, 20.004], [10.184, 6.927, 25.137], [4.934, 5.776, 25.554], [10.251, 3.501, 15.665], [10.185, 2.931, 23.551], [8.394, 6.748, 21.67], [3.185, 6.922, 25.128], [3.184, 8.175, 23.544], [10.185, 1.674, 25.133], [6.686, 0.206, 23.741], [6.685, 1.672, 25.136], [3.242, 2.781, 21.358], [8.439, 4.126, 21.895], [8.435, 0.524, 25.559], [1.434, 9.589, 24.03], [3.184, 1.672, 25.137], [6.63, 7.744, 21.496], [4.937, 3.941, 21.866], [8.433, 8.219, 25.505], [3.225, 7.904, 21.495], [4.933, 8.217, 25.502], [8.436, 2.966, 25.507], [4.933, 4.334, 24.034], [6.685, 5.453, 23.743], [8.434, 4.341, 24.036], [3.304, 1.312, 19.711], [1.591, 1.465, 15.752], [6.765, 9.247, 20.209], [1.436, 8.217, 25.503], [4.935, 9.588, 24.03], [6.544, 1.207, 19.784], [6.901, 8.313, 18.188], [1.436, 5.776, 25.56], [6.636, 7.552, 16.454], [6.679, 2.927, 23.556], [7.049, 6.717, 19.489], [2.988, 3.894, 15.392], [9.763, 0.226, 16.217], [8.937, 5.824, 15.657], [3.536, 2.203, 13.553], [7.419, 2.8, 18.037], [2.511, 1.872, 17.517], [1.062, 2.916, 14.544], [1.433, 9.305, 21.918], [8.547, 9.333, 21.887], [4.527, 9.242, 15.902], [8.357, 9.606, 18.121], [1.351, 0.433, 18.123], [2.509, 6.585, 18.893], [10.259, 9.61, 20.0], [5.582, 3.304, 15.084], [6.208, 1.119, 13.913], [4.853, 5.364, 18.808], [10.183, 4.061, 19.931], [5.222, 9.352, 18.293], [1.346, 7.378, 17.547]]}, "structure_after_r2SCAN": {"cell_angstrom": [10.5, 10.5, 31.0], "elements": "O O Si O Si Si Si O O O O Si O O O O O O O Si O Si O Si O Si Si O O Si O Si O O O O O Si O O Si O Si Si O O Si O O O O Si Si O O O Si O Si O O O O O O O O Si O Si Si O Hf O O Hf O Hf O O Hf O Hf O O O O O Hf Hf O O Hf O O O O Hf O O Hf O O O O O O O Hf Hf O O O O Hf O Hf O Hf Hf O O Hf Hf Hf O O Hf O O Hf O Hf O O O O Hf O Hf O O O O O Ba Ba O Te Te Te O O Ba O O O O O O Ba O O Te", "tags": "01110001101101101001010101101101101111000100010111111011000110001001110122111111122221211221121121211211112212212122222112221121222221112211212111111111111111111111", "positions_angstrom": [[1.367, 3.552, 9.466], [0.683, 3.886, 11.931], [6.796, 4.983, 10.015], [4.516, 4.513, 13.1], [2.68, 0.043, 7.67], [1.785, 3.06, 7.969], [7.221, 2.867, 6.354], [4.768, 9.555, 13.275], [8.788, 8.564, 11.046], [1.906, 1.447, 7.902], [7.733, 1.867, 15.888], [3.899, 8.281, 12.719], [5.672, 4.278, 9.057], [1.153, 6.022, 13.745], [4.838, 7.054, 13.134], [3.459, 10.0, 9.016], [4.004, 0.801, 16.814], [0.466, 3.497, 7.044], [2.461, 7.602, 8.996], [3.229, 1.746, 11.959], [6.526, 1.433, 5.953], [1.555, 7.344, 14.592], [8.234, 2.994, 7.706], [8.127, 10.017, 10.803], [9.153, 5.465, 6.976], [5.489, 5.694, 12.585], [6.902, 2.351, 14.596], [6.089, 9.77, 7.187], [6.929, 10.221, 11.85], [5.633, 0.257, 12.59], [8.081, 5.749, 9.295], [10.405, 8.495, 11.138], [3.247, 3.082, 11.072], [5.876, 3.805, 6.567], [1.744, 1.07, 11.777], [0.202, 6.963, 11.391], [5.794, 5.861, 10.99], [1.946, 4.032, 10.884], [10.291, 7.312, 8.29], [7.688, 7.738, 7.765], [4.943, 3.433, 7.878], [9.357, 0.607, 11.151], [8.811, 6.591, 8.097], [9.366, 3.856, 6.824], [3.839, 0.305, 6.523], [3.685, 8.44, 11.154], [5.399, 0.698, 6.919], [2.15, 5.567, 11.299], [9.431, 5.262, 12.769], [6.961, 5.496, 13.246], [0.299, 8.066, 15.276], [0.598, 5.588, 12.232], [8.061, 4.446, 12.592], [5.242, 8.067, 8.977], [7.568, 4.017, 11.098], [8.884, 1.449, 18.478], [3.756, 8.474, 9.548], [8.5, 3.417, 5.435], [6.584, 8.789, 8.354], [4.569, 0.91, 11.552], [2.592, 8.25, 13.673], [1.533, 9.385, 7.374], [3.312, 3.668, 7.667], [7.314, 9.8, 9.403], [7.896, 3.161, 13.587], [0.505, 9.265, 9.767], [5.182, 1.82, 8.11], [0.204, 0.556, 12.195], [10.37, 1.252, 13.613], [4.152, 3.469, 14.311], [1.046, 8.33, 8.553], [0.392, 9.441, 12.367], [8.501, 9.248, 23.96], [5.003, 0.183, 25.487], [8.262, 4.238, 17.796], [1.65, 10.187, 20.053], [4.939, 1.136, 21.58], [1.388, 4.975, 20.109], [8.628, 1.251, 21.294], [2.514, 7.027, 15.956], [10.191, 2.496, 21.44], [10.248, 5.115, 23.679], [1.497, 3.996, 23.964], [3.251, -0.14, 23.676], [3.249, 5.107, 23.669], [1.315, 1.292, 21.184], [10.251, -0.135, 23.668], [3.004, 3.76, 19.788], [10.209, 7.733, 21.345], [6.751, 6.583, 25.061], [1.499, 0.182, 25.488], [6.954, 3.536, 19.798], [4.978, 10.142, 20.056], [1.496, 2.624, 25.438], [3.194, 8.887, 19.881], [0.284, 5.719, 17.15], [4.996, 2.625, 25.442], [8.552, 5.011, 20.028], [3.249, 2.581, 23.482], [4.961, 8.961, 21.832], [6.632, 2.297, 21.377], [8.498, 5.435, 25.494], [4.909, 6.506, 21.014], [1.474, 3.774, 21.856], [1.626, 6.461, 21.443], [10.203, 6.338, 19.788], [10.25, 7.838, 23.481], [6.75, 7.836, 23.478], [8.413, -0.261, 19.899], [10.251, 6.585, 25.066], [5.0, 5.434, 25.483], [10.221, 3.42, 15.588], [10.251, 2.589, 23.48], [8.453, 6.422, 21.58], [3.251, 6.58, 25.057], [3.25, 7.833, 23.473], [10.252, 1.332, 25.062], [6.752, -0.136, 23.67], [6.751, 1.33, 25.066], [3.321, 2.459, 21.296], [8.511, 3.8, 21.818], [8.501, 0.182, 25.488], [1.5, 9.247, 23.96], [3.25, 1.33, 25.066], [6.7, 7.429, 21.409], [5.007, 3.621, 21.804], [8.5, 7.877, 25.434], [3.294, 7.606, 21.429], [4.999, 7.875, 25.431], [8.502, 2.624, 25.436], [5.0, 3.992, 23.963], [6.751, 5.111, 23.672], [8.5, 3.999, 23.966], [3.367, 0.997, 19.66], [1.547, 1.371, 15.722], [6.825, 8.939, 20.131], [1.502, 7.875, 25.432], [5.002, 9.246, 23.96], [6.601, 0.902, 19.732], [6.92, 8.033, 18.117], [1.502, 5.434, 25.49], [6.581, 7.231, 16.415], [6.745, 2.585, 23.485], [7.112, 6.423, 19.399], [3.01, 3.807, 15.375], [9.776, 0.003, 16.121], [8.806, 5.694, 15.557], [3.563, 2.132, 13.513], [7.445, 2.532, 17.931], [2.526, 1.64, 17.442], [1.04, 2.828, 14.518], [1.5, 8.995, 21.836], [8.598, 8.998, 21.809], [4.506, 8.967, 15.877], [8.396, 9.297, 18.015], [1.388, 0.195, 18.039], [2.466, 6.196, 18.714], [10.316, 9.299, 19.916], [5.608, 3.241, 15.054], [6.225, 1.088, 13.833], [4.896, 5.061, 18.694], [10.259, 3.748, 19.852], [5.276, 9.127, 18.217], [1.293, 7.158, 17.526]]}, "run_times": ["melt and quench of 2 cells with the learned potential PET-MAD, 64 runs (164 atoms): 2,436 to 5,922 s each on 4 vCPUs (AMD EPYC, Intel Xeon).", "r²SCAN relaxation, 127 runs (164 atoms): 134 to 1,048 s each on 16 vCPUs (AMD EPYC, Intel Xeon).", "HSE06 single point, 4 runs (164 atoms): 400 to 877 s each on 16 vCPUs (AMD EPYC, Intel Xeon)."]}